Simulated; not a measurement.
{"formula": "AgAl3As2Se2", "space_group": "P-4m2", "property": "point defect", "of": {"defect": "Ag vacancy"}, "method": {"name": "r²SCAN supercell at one k-point, searched from several starting structures in PBEsol, corrected for its size, and set against HSE06's band edges", "program": "VASP 6.6.1, with our DFT code for the band edges and the permittivity, and pydefect 0.10.1 for the correction", "known_error": "This sort of defect wasn't checked systematically, but donors' levels deeper than 0.1 eV were 0.4 eV from measured ones on average, and anion vacancies' 0.6 eV; formation energies were 0.5 eV off for Schottky and Frenkel pairs, nearly all in halides, and a like calculation of neutral oxygen vacancies was 0.8 eV off."}, "notes": ["Charges from +1 to −1 were calculated, in a supercell of 64 atoms whose images lie 11.3 Å apart. There, at one mean-value k-point, away from Γ, VASP relaxed six defect structures with PBEsol, and then, with r²SCAN, the best at each charge that the defect held. A relaxation stops, often at its first step in the second functional, once it is predicted to gain under 4 meV more in the first or 8 meV in the second, and that gain is counted. One that runs out of steps may have up to 50 meV left. The size correction (after Kumagai and Oba) uses a static permittivity of 8.9 to 9.4 by axis.", "The remaining notes are on the crystal's structure and ground state.", "r²SCAN puts Cu's and Ag's filled d levels too high, so such a compound's gap is typically 0.6 to 1.1 eV too narrow, and can close."], "caution": "Some of these results are doubtful; see the notes after them.", "values": {"host_band_gap_eV": 2.06, "stable_charges": [0, -1], "further_charges_may_be_stable": true, "transition_levels": [{"charges": "0/-1", "above_valence_band_eV": null, "below_conduction_band_eV": null}], "formation_energy_with_fermi_level_at_valence_band_top_eV": {"0": null, "-1": 1.06}, "formation_energy_with_fermi_level_in_mid_gap_eV": 0.03, "growth_for_these_energies": {"favours_the_defect": "most", "chemical_potentials_from_elements_at_0_K_eV": {"Ag": -0.03}, "in_equilibrium_with": ["the phases into which the crystal would decompose, in its place", "elemental As", "solid AlAs from the Materials Project", "solid AgAlSe₂ from the Materials Project", "solid Al₂Se₃ from the Materials Project"]}, "opposite_growth": {"chemical_potentials_from_elements_at_0_K_eV": {"Ag": 0.0}, "in_equilibrium_with": ["the phases into which the crystal would decompose, in its place", "elemental Ag"], "adds_to_formation_energy_eV": 0.03}}, "structure": {"cell": {"a": 3.989, "c": 11.963}, "sites": [["Ag", "1a", 0, 0, 0], ["Al", "1d", 0, 0, 0.5], ["Al", "2f", 0.5, 0.5, 0.2622], ["As", "2g", 0, 0.5, 0.3806], ["Se", "2g", 0, 0.5, 0.8536]], "relaxed_in": "r²SCAN", "starting_structure": "a calculated one, made by putting other elements into a structure from the Materials Project or the Crystallography Open Database and relaxing it with the learned potential PET-OMat"}, "ground_state": {"method": "r²SCAN", "program": "our DFT code", "energy_above_hull_meV_per_atom": 18, "magnetic_order": "none"}, "notes_on_the_results": {"notes": ["Aligned by the mean electrostatic potential, HSE06's valence-band top lies 0.34 eV below r²SCAN's, and its conduction-band bottom 0.08 eV above r²SCAN's, whose gap is 1.64 eV with the supercell's settings. Unless it is said below, a deep level stays put while those edges move, so its depth changes by that edge's shift.", "The level (0/−1) isn't settled: at a charge of 0, the search for a trapped hole found only one that has at most a quarter of its orbital on any one atom, and whose depth this method can't give. Such a carrier can still be a small polaron that one atom shares with its neighbours. By r²SCAN or r²SCAN+rVV10, with the self-interaction taken out, most that we examined had over two thirds of their orbital on seven atoms. It isn't known whether the defect can turn positive.", "At a charge of −1, its 4 nearest Se (at first 2.65 Å away) move about 0.15 Å inwards.", "These energies put the crystal 18 meV per atom above its competing phases of other formulas, which is within the functional's error, so it is taken as level with them, which narrows the chemical potentials' range or fixes them.", "These further numbers aren't settled. At a charge of 0 the search for a trapped hole found one that is bound by 0.32 eV, but only 18% of it lies on its leading atom. The distortion that traps the hole costs 0.11 eV, so that its light would peak at 1.63 eV.", "These numbers aren't settled, and are only for information. With the Fermi level at the valence-band top, the formation energy came out at 0.92 eV or less at a charge of 0. A bound isn't a run's energy, but that of the next charge with a weakly bound carrier added.", "With the Fermi level less than 1.00 eV below the conduction-band bottom its energy is below zero, so it would form until it had pushed the Fermi level back."]}, "run_times": {"this_property": ["Our DFT code, r²SCAN single point (8 atoms, 50 k-points): 8 s on 4 vCPUs (AMD EPYC).", "Our DFT code, HSE06 single point with band energies (8 atoms, 50 k-points, bands at 2 k-points): 29 s on 16 vCPUs (AMD EPYC).", "Our DFT code, r²SCAN single point with band energies (8 atoms, 150 k-points, bands at 4 k-points): 11 s on 4 vCPUs (AMD EPYC).", "Our DFT code, r²SCAN DFPT Γ-point phonons, permittivity and Born charges with their ground state (8 atoms, 100 k-points, further k-points of its own for the field's response): 30 s on 16 vCPUs (AMD EPYC).", "pydefect, finite-size charge corrections, 9 runs: 2 to 5 s each on 4 vCPUs (AMD EPYC), summing to 24 s.", "Its runs, timed or not, include those on the perfect crystal, and any on an element, but not those behind its hull of competing phases."]}}